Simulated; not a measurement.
{"formula": "Mg3NiPt2In3", "space_group": "P-62m", "property": "optical response and colour of a metal", "method": {"name": "r²SCAN", "program": "dft", "known_error": "In our tests on 21 metals, its reflectance near 633 nm missed the measured one by 4 percentage points in the median, but by 19 to 28 in copper, TiN and AuAl₂, and in an earlier test by 38 in VN."}, "notes": ["The spectrum is that of independent particles, without local fields or spin–orbit coupling. The free electrons' damping isn't calculated, but taken as 0.1 eV. The transitions between bands are smeared by 0.1 eV, and their lifetimes, which would smooth peaks and dips, are left out.", "A reflectance is a flat surface's at normal incidence, and the colour is that of its mirror reflection in daylight. They and ε are means over polarisations. The film is free-standing and has that mean ε, and the sunlight is AM1.5G. The sphere is far smaller than the wavelength, and a value for a range is a mean over photon energy.", "The lowest plasmon is taken as the first energy at which ε₁ rises through zero with an ε₂ under 2, or under 5 if that zero is sharp. The strongest peak of energy loss can lie far higher. Over 8 eV ε₁ often grazes zero, so the plasmon can be many eV wide, and another zero could have counted. Its energy hasn't been tested against measurement."], "values": {"unscreened_plasma_energy_of_free_electrons_eV": 5.33, "least_unscreened_plasma_energy_over_polarisations_eV": 4.9, "polarisation_of_plasmon_and_onset": "across c", "lowest_plasmon_eV": 12.83, "interband_onset_eV": null, "reflectance_percent": {"450 nm": 57, "550 nm": 68, "633 nm": 71, "650 nm": 71}, "permittivity_at_633_nm": {"ε1": -14, "ε2": 18}, "interband_ε2": {"0.5 eV": 89, "0.75 eV": 50, "1 eV": 40, "1.25 eV": 41, "1.5 eV": 30, "2 eV": 17, "3 eV": 10, "5 eV": 5.5}, "plasmonic_quality_−ε1/ε2_at_633_nm": 0.77, "colour_CIELAB": {"L*": 85, "a*": 0, "b*": 9, "C*": 9}, "sunlight_absorbed_by_an_opaque_piece_percent": 29, "daylight_through_a_10_nm_film_percent": 27, "width_of_hyperbolic_range_eV": 0.0, "absorption_of_a_small_sphere_in_water_um2_per_um3": {"400 to 700 nm": 19, "700 to 1350 nm": 3.4}, "mean_interband_ε2_from_800_to_2500_nm": 46}, "structure": {"cell": {"a": 7.519, "c": 3.298}, "sites": [["Mg", "3f", 0.3949, 0, 0], ["Ni", "1a", 0, 0, 0], ["Pt", "2d", "1/3", "2/3", 0.5], ["In", "3g", 0.7322, 0, 0.5]], "relaxed_in": "r²SCAN", "starting_structure": "a calculated one from the Alexandria database"}, "ground_state": {"method": "r²SCAN", "program": "dft", "energy_above_hull_meV_per_atom": 52, "magnetic_order": "none"}, "notes_on_the_results": {"notes": ["The free electrons' plasma energy is 5.33 eV (5.5 across c and 4.9 along c). The plasmon is given for light polarised across c, where the crystal conducts best. With the transitions between bands, the lowest plasmon lies at 12.83 eV, where that polarisation's ε₁ rises through zero and ε₂, with the free electrons' part, is 1.1.", "For light polarised across c, the ε₂ of the transitions between bands is already over 1 at 0.3 eV, the lowest energy that is looked at, so no onset is given. A clear window, in which it stays under 1 just above the plasmon, is looked for only where the plasmon lies under 5 eV.", "The absorption of a small sphere of it in water has no strong, clear peak between 0.5 and 5 eV, but rises to 97 μm² per μm³ by 5 eV. The sphere's plasmon needs ε₁ near −3.5 and a small ε₂."]}, "run_times": {"this_property": ["r²SCAN single point with independent-particle optics (9 atoms, 468 k-points, 126 bands, k·p interpolation between the k-points): 86 s on 4 vCPUs (AMD EPYC)."]}}